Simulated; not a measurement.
{"formula": "Bi2Sn3Se6", "space_group": "R-3m", "property": "effective masses", "method": {"name": "r²SCAN+rVV10 without spin–orbit coupling or phonons, as the bare bands' conductivity masses, averaged over each edge's carriers at 300 K", "program": "The DFT code and BoltzTraP2 26.3.1", "known_error": "In our tests on two lead chalcogenides, of whose gaps spin–orbit coupling takes much, masses without it were about four times the measured ones or more."}, "notes": ["A carrier's mass is the harmonic mean over directions.", "The distance to the next band is the least at one k-point, among the states within 0.1 eV of the edge.", "Coordinates of k are in the reciprocal axes of the conventional cell.", "The remaining notes are on the crystal's structure and ground state.", "Without spin–orbit coupling, the gap in r²SCAN+rVV10 of a compound of Pb, Bi or Po can be far wider than the real one, as it is in PbTe and Bi₂Te₃.", "With spin–orbit coupling a gap in r²SCAN+rVV10 is usually too narrow, so it needn't be nearer the real one than the gap without."], "caution": "Some of these results are doubtful; see the notes after them.", "structure": {"cell": {"a": 4.19, "c": 60.455}, "sites": [["Bi", "6c", 0, 0, 0.4522], ["Sn", "3a", 0, 0, 0], ["Sn", "6c", 0, 0, 0.2751], ["Se", "6c", 0, 0, 0.0867], ["Se", "6c", 0, 0, 0.1894], ["Se", "6c", 0, 0, 0.3623]], "relaxed_in": "r²SCAN+rVV10", "starting_structure": "a calculated one, made by putting other elements into a structure from the Materials Project or the Crystallography Open Database and relaxing it with the learned potential PET-OMat"}, "values": {"electron_mass_mₑ": 0.22, "electron_masses_by_direction_mₑ": {"in the ab plane": 0.16, "along c": 1.2}, "electron_density_of_states_mass_mₑ": 0.26, "effective_density_of_conduction_states_at_300_K_per_cm3": 3.3e+18, "conduction_bottom_at": "zone-boundary point k = (0, 0, 1.5)", "distance_to_the_next_conduction_band_eV": 0.6, "hole_mass_mₑ": 0.35, "hole_masses_by_direction_mₑ": {"in the ab plane": 0.35, "along c": 0.34}, "hole_density_of_states_mass_mₑ": 1.5, "effective_density_of_valence_states_at_300_K_per_cm3": 4.6e+19, "valence_top_at": "near k = (0, 0.43, 0.62)", "distance_to_the_next_valence_band_eV": 0.42}, "ground_state": {"method": "r²SCAN+rVV10", "program": "dft", "energy_above_hull_meV_per_atom": 22, "magnetic_order": "none"}, "notes_on_the_results": {"notes": ["Spin–orbit coupling, which is left out, takes much of HSE06's gap, so the real masses may be far from these, and even several times lighter.", "HSE06 puts the valence top at zone-boundary point k = (0, 0, 1.5), so the holes' masses may differ from these.", "Spin–orbit coupling may invert these bands, which would make these masses false."]}, "run_times": {"this_property": ["r²SCAN+rVV10 single point with band energies, 2 runs (11 atoms, 100 k-points): 14 s (bands at 1 k-point) and 19 s (bands at 28 k-points) on 4 vCPUs (AMD EPYC).", "r²SCAN+rVV10 single point with band energies, 5 runs (11 atoms, 100 k-points): from 15 s (bands at 119 k-points) to 31 s (bands at 320 k-points) on 16 vCPUs (AMD EPYC), summing to 2.0 min.", "BoltzTraP2, band interpolation and Boltzmann transport (11 atoms, 4 bands, 624 irreducible k-points): 19 s on 4 vCPUs (AMD EPYC).", "Together these used 35 vCPU-minutes."]}}